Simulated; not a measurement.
{"reaction": "V(OiPr)4 + H2O → V(OH)(OiPr)3 + iPrOH", "what": "Exchange of OiPr in tetraisopropoxovanadium with H2O, in the gas", "ligands": {"OiPr": "isopropoxo", "OH": "hydroxo"}, "about": "Each species is calculated as one uncharged molecule in vacuum, in its lowest form found, whatever its form in a real solid, liquid or vapour. Molecules are chosen to fill series, and some have never been made.", "series": ["Exchange of OiPr in M(OiPr)4 with H2O, in the gas", "Exchange of X in VX4 with H2O, in the gas"], "method": {"program": "The DFT code, in Gaussian basis sets, with all electrons and scalar relativity (X2C).", "structures": "Shapes, conformers and spins were searched with the learned potential OrbMol-v2. The lowest few of each spin were then relaxed in PBE0-D3(BJ), which also gave the harmonic vibrations. That used x2c-TZVPPall on C and H, and the energies' basis on other atoms.", "energies": "Single points on those structures, each with a search for lower electronic states, in x2c-TZVPPall (quadruple zeta from K on) with added diffuse functions, and with no counterpoise correction. Open shells are unrestricted, and so is a singlet where that lowers it. Each species has the spin that is lowest in ωB97M-V, which is the main method. ωB97M(2) is a double hybrid. Its second-order term can fail badly for a partly filled d shell, above all in the first row.", "thermal_terms": "An ideal gas at 1 bar, of rigid rotors with PBE0-D3(BJ)'s unscaled harmonic vibrations. The entropy of modes under about 100 cm⁻¹ is damped by Grimme's formula. Only one conformer counts, so entropies and free energies of floppy molecules are rough. All the methods share these terms, and the spin–orbit shift.", "charges_and_bond_orders": "Intrinsic charges and spin populations come from the DFT code's own form of intrinsic atomic orbitals, and bond orders are Wiberg–Mayer indices in similar orbitals.", "spin_orbit_coupling": "Only degenerate radicals' first-order lowering is counted, from their PBE0 orbitals, or for a free atom from the DFT code's built-in PBE atom."}, "check_against_measurements": "This reaction counts as unchecked, as the check had too few cases like it. On 30 measured exchange enthalpies (nearly all the mean, per ligand, of replacing all of a centre's halides, methyls or hydrides with HF or water), ωB97M-V is off by a mean of 5 kJ/mol (11%), and passes the marks that were set beforehand.", "check_of_the_search": "Of 139 random reactions that were searched again, with 2.5 times the effort and other random starts, 0 of 263 species and 2 of 32 saddles came out over 4 kJ/mol lower. The largest fall in a barrier was 41 kJ/mol (13%). The reaction enthalpies moved by a mean of 0.1 kJ/mol (0.04%). That leaves out 1 whose repeat hadn't ended.", "products_less_reactants": {"enthalpy_at_298_K_kJ_per_mol": {"ωB97M-V": 15.8, "PBE0-D3(BJ)": 17.1, "r²SCAN-D4": 16.4, "ωB97M(2)": 20.5}, "agreement": "The 4 values agree on its sign. They span 5 kJ/mol, or 29% of ωB97M-V's.", "its_parts_kJ_per_mol": {"ωB97M-V electronic energy": 15.1, "spin–orbit shift": 0.0, "PBE0-D3(BJ) zero-point energy": 4.9, "heating to 298 K": -4.2}, "PBE0-D3(BJ)_entropy_at_298_K_J_per_mol_K": 38, "ωB97M-V_Gibbs_energy_at_1_bar_kJ_per_mol": {"298 K": 4, "500 K": -6, "700 K": -16}, "D3(BJ)_dispersion's_part_of_PBE0's_value_kJ_per_mol": 12.4}, "barrier": {"path": "One step, in the reactant's spin, in which one molecule of the co-reactant binds to the centre, and passes a hydrogen to the leaving ligand's donor atom. No other mechanism was searched, and one may be faster. Any complex of the two reactants isn't calculated here. Where a Lewis acid meets a base such as NH3 or H2O, the barrier from their complex can be higher by 100 kJ/mol or more.", "search": "It's the lowest found in 48 tries with the learned potential OrbMol-v2, refined in PBE0-D3(BJ). Only the potential's own saddle, which lies close by, was followed downhill to both sides.", "check_against_measurements": "This kind of step is unchecked, as the check had no such case. A check on 9 measured activation energies (of β-hydride elimination from alkyls of B, Al and Ga, and of the decay of SiH4, Si2H6 and GeH4) missed its marks, as only 5 gave a saddle in PBE0. With ωB97M-V added for such saddles, 9 of the same cases give one, and ωB97M-V is off by a mean of 10 kJ/mol (6.3%), and most on Si2H6, whose saddle lies under its products. Its changes between like molecules are 83% off, and too few are clear for a verdict.", "notes": ["In enthalpy the saddle lies below the separate products, so parting those takes more than this barrier."], "from_the_separate_reactants_to_the_saddle_without_tunnelling": {"enthalpy_at_298_K_kJ_per_mol": {"ωB97M-V": 15.5, "PBE0-D3(BJ)": 16.1, "r²SCAN-D4": 5.2, "ωB97M(2)": 15.5}, "agreement": "The 4 values agree on its sign. They span 11 kJ/mol, or 71% of ωB97M-V's.", "its_parts_kJ_per_mol": {"ωB97M-V electronic energy": 20.2, "spin–orbit shift": 0.0, "PBE0-D3(BJ) zero-point energy": 2.1, "heating to 298 K": -6.8}, "PBE0-D3(BJ)_entropy_at_298_K_J_per_mol_K": -166, "ωB97M-V_Gibbs_energy_at_1_bar_kJ_per_mol": {"298 K": 65, "500 K": 98, "700 K": 130}, "D3(BJ)_dispersion's_part_of_PBE0's_value_kJ_per_mol": -11.9}, "saddle_in_PBE0-D3(BJ)": {"imaginary_wavenumber_cm⁻¹": 836, "breaking": [{"bond": "O–H", "length_Å": 1.273, "order": 0.36}, {"bond": "V–O", "length_Å": 2.014, "order": 0.43}], "forming": [{"bond": "O–H", "length_Å": 1.141, "order": 0.47}, {"bond": "V–O", "length_Å": 2.037, "order": 0.41}], "moving_hydrogen's_intrinsic_charge_e": 0.37, "centre's_intrinsic_charge_e": 1.52, "atoms_Å": "V 0.000 0.000 0.000; C -3.054 1.307 -1.363; C -1.830 0.787 -2.095; C -2.187 0.202 -3.447; O -1.205 -0.210 -1.319; H -3.770 0.496 -1.214; H -3.541 2.098 -1.937; H -2.776 1.704 -0.386; H -1.130 1.624 -2.240; H -2.648 0.956 -4.089; H -1.300 -0.187 -3.951; H -2.891 -0.623 -3.319; C 1.937 -0.993 -2.724; C 1.588 0.479 -2.645; C 2.706 1.371 -3.142; O 1.265 0.856 -1.313; H 1.112 -1.607 -2.359; H 2.145 -1.281 -3.757; H 2.827 -1.212 -2.128; H 0.691 0.663 -3.244; H 2.930 1.156 -4.188; H 2.425 2.421 -3.054; H 3.614 1.208 -2.556; C -0.478 -4.024 0.533; C -1.051 -2.628 0.398; C -2.119 -2.341 1.436; O 0.015 -1.706 0.526; H -0.035 -4.158 1.522; H -1.259 -4.775 0.398; H 0.296 -4.194 -0.216; H -1.492 -2.508 -0.599; H -1.696 -2.410 2.441; H -2.527 -1.339 1.298; H -2.937 -3.060 1.355; C -1.806 1.310 3.331; C -0.498 1.224 2.573; C 0.332 2.484 2.683; O -0.796 0.979 1.205; H -2.379 0.389 3.218; H -2.407 2.141 2.954; H -1.618 1.473 4.394; H 0.086 0.376 2.950; H -0.222 3.336 2.284; H 0.575 2.688 3.728; H 1.262 2.371 2.126; O 1.892 0.139 0.741; H 1.960 0.552 -0.461; H 2.241 -0.738 0.913"}}, "rates": {"method": "Transition-state theory for this one path, with no tunnelling or recrossing, for a free precursor molecule in 100 Pa of the co-reactant. It's capped where the step or its reverse would outrun the collisions of hard spheres 5 Å across. Where the two bind by over about 90 kJ/mol, most of the precursor can be held as their complex, and reacts more slowly than this. It's the forward rate alone, in the high-pressure limit, so a small molecule at a reactor's pressure can be far slower, and a surface far faster. The rates aren't checked against measurements, and an error of 10 kJ/mol changes one 8-fold at 300 °C. The methods share their entropies, whose error can be tenfold too, and isn't in the spread.", "200 °C": {"log10_of_the_rate_per_s": {"ωB97M-V": -0.4, "PBE0-D3(BJ)": -0.4, "r²SCAN-D4": 0.8, "ωB97M(2)": -0.4}, "spread_across_methods_in_powers_of_ten": 1.2, "in_ωB97M-V": {"set_by": "the saddle", "ΔH_kJ_per_mol": 15, "log10_of_the_prefactor_of_exp(−ΔH/RT)_per_s": 1.3}}, "300 °C": {"log10_of_the_rate_per_s": {"ωB97M-V": 0.1, "PBE0-D3(BJ)": 0.0, "r²SCAN-D4": 1.0, "ωB97M(2)": 0.1}, "spread_across_methods_in_powers_of_ten": 1.0, "in_ωB97M-V": {"set_by": "the saddle", "ΔH_kJ_per_mol": 16, "log10_of_the_prefactor_of_exp(−ΔH/RT)_per_s": 1.5}}, "400 °C": {"log10_of_the_rate_per_s": {"ωB97M-V": 0.4, "PBE0-D3(BJ)": 0.3, "r²SCAN-D4": 1.2, "ωB97M(2)": 0.4}, "spread_across_methods_in_powers_of_ten": 0.8, "in_ωB97M-V": {"set_by": "the saddle", "ΔH_kJ_per_mol": 16, "log10_of_the_prefactor_of_exp(−ΔH/RT)_per_s": 1.6}}}, "species": [{"species": "V(OiPr)4", "name": "tetraisopropoxovanadium", "formula": "C12H28O4V", "spin": "doublet", "⟨S²⟩_in_ωB97M-V": 0.756, "starts_relaxed": {"by the learned potential": 56, "by DFT, until clearly higher": 2}, "in_PBE0-D3(BJ)": {"bonds_to_the_centre": [{"ligand": "OiPr", "count": 2, "distances_Å": {"V–O": 1.785}, "bond_order": 0.9, "relaxed_force_constant_N_per_m": 367, "ligand's_intrinsic_charge_e": -0.39}, {"ligand": "OiPr", "count": 2, "distances_Å": {"V–O": 1.765}, "bond_order": 0.95, "relaxed_force_constant_N_per_m": 387, "ligand's_intrinsic_charge_e": -0.36}], "angles_degrees": {"O–V–O": [104, 109, 110, 114]}, "centre's_charge_e": {"intrinsic": 1.5, "Bader": 2.16}, "centre's_intrinsic_spin_population": 1.02, "dipole_moment_D": 1.64, "highest_filled_level_eV": -6.06, "orbital_gap_eV": 4.58, "zero_point_energy_kJ_per_mol": 1032.2, "entropy_at_298_K_J_per_mol_K": 684, "strongest_harmonic_infrared_bands_[cm⁻¹,km/mol]": [[701, 224], [1009, 373], [1016, 482], [1146, 367], [3132, 276]], "atoms_Å": "V 0.000 0.000 0.000; C -2.917 2.266 -1.011; C -1.608 1.732 -1.556; C -1.600 1.661 -3.070; O -1.387 0.435 -1.035; H -3.739 1.613 -1.312; H -3.115 3.271 -1.389; H -2.892 2.306 0.079; H -0.795 2.401 -1.233; H -1.759 2.649 -3.507; H -0.647 1.274 -3.432; H -2.394 0.996 -3.415; C 2.759 -1.533 -1.874; C 1.858 -0.346 -2.145; C 2.525 0.708 -3.005; O 1.489 0.250 -0.914; H 2.256 -2.254 -1.229; H 3.033 -2.031 -2.807; H 3.673 -1.203 -1.375; H 0.952 -0.698 -2.659; H 2.808 0.292 -3.974; H 1.853 1.551 -3.172; H 3.424 1.080 -2.508; C -0.668 -3.725 -0.894; C -1.277 -2.580 -0.109; C -2.063 -3.062 1.094; O -0.236 -1.728 0.335; H 0.021 -4.290 -0.264; H -1.446 -4.402 -1.254; H -0.116 -3.348 -1.757; H -1.945 -2.009 -0.766; H -1.409 -3.608 1.778; H -2.497 -2.219 1.633; H -2.874 -3.726 0.785; C -1.334 2.385 2.913; C -1.150 0.959 2.438; C -0.829 0.004 3.569; O -0.094 0.936 1.493; H -1.554 3.047 2.074; H -0.421 2.738 3.397; H -2.155 2.449 3.630; H -2.076 0.629 1.946; H 0.082 0.323 4.079; H -1.644 -0.021 4.295; H -0.673 -1.005 3.184"}}, {"species": "H2O", "name": "water", "formula": "H2O", "smiles": "O", "spin": "singlet"}, {"species": "V(OH)(OiPr)3", "name": "hydroxotriisopropoxovanadium", "formula": "C9H22O4V", "spin": "doublet", "⟨S²⟩_in_ωB97M-V": 0.756, "starts_relaxed": {"by the learned potential": 48, "by DFT, until clearly higher": 2}, "in_PBE0-D3(BJ)": {"bonds_to_the_centre": [{"ligand": "OH", "count": 1, "distances_Å": {"V–O": 1.796}, "bond_order": 0.91, "relaxed_force_constant_N_per_m": 367, "ligand's_intrinsic_charge_e": -0.43}, {"ligand": "OiPr", "count": 1, "distances_Å": {"V–O": 1.781}, "bond_order": 0.91, "relaxed_force_constant_N_per_m": 371, "ligand's_intrinsic_charge_e": -0.39}, {"ligand": "OiPr", "count": 2, "distances_Å": {"V–O": 1.759}, "bond_order": 0.97, "relaxed_force_constant_N_per_m": 397, "ligand's_intrinsic_charge_e": -0.35}], "angles_degrees": {"O–V–O": [102, 109, 111, 114]}, "centre's_charge_e": {"intrinsic": 1.51, "Bader": 2.16}, "centre's_intrinsic_spin_population": 1.03, "dipole_moment_D": 1.89, "highest_filled_level_eV": -6.27, "orbital_gap_eV": 4.66, "zero_point_energy_kJ_per_mol": 809.9, "entropy_at_298_K_J_per_mol_K": 607, "strongest_harmonic_infrared_bands_[cm⁻¹,km/mol]": [[727, 306], [1005, 160], [1018, 556], [1144, 276], [3133, 176]], "atoms_Å": "V 0.000 0.000 0.000; O 0.568 0.784 -1.513; H 0.236 1.670 -1.676; C -1.299 2.160 2.890; C -1.751 1.080 1.928; C -3.244 1.126 1.668; O -1.066 1.245 0.698; H -1.807 2.061 3.851; H -1.526 3.146 2.477; H -0.224 2.098 3.060; H -1.501 0.099 2.360; H -3.516 2.087 1.226; H -3.539 0.334 0.979; H -3.803 1.000 2.597; C 3.532 0.611 0.756; C 2.282 0.644 1.610; C 2.554 0.298 3.060; O 1.344 -0.289 1.098; H 3.987 -0.381 0.796; H 3.289 0.839 -0.283; H 4.260 1.341 1.113; H 1.844 1.650 1.562; H 3.259 1.008 3.497; H 2.978 -0.705 3.132; H 1.632 0.323 3.642; C -3.044 -2.548 -0.533; C -2.098 -1.558 -1.179; C -1.672 -1.978 -2.571; O -0.949 -1.438 -0.355; H -3.323 -2.218 0.469; H -3.953 -2.655 -1.128; H -2.564 -3.525 -0.451; H -2.594 -0.579 -1.239; H -2.537 -2.051 -3.232; H -0.973 -1.252 -2.990; H -1.179 -2.952 -2.533"}}, {"species": "iPrOH", "name": "isopropanol", "formula": "C3H8O", "smiles": "CC(C)O", "spin": "singlet"}], "run_times": ["search over shapes, conformers and spins, with the learned potential OrbMol-v2, 4 runs (3 to 45 atoms): 13 to 973 s each on 4 vCPUs (AMD EPYC).", "PBE0-D3(BJ) relaxations and vibrations, in the DFT code, 2 runs (36 to 45 atoms): 1,100 to 9,057 s each on 16 vCPUs (AMD EPYC).", "single points in four functionals, with PBE0's charges and bond orders, in the DFT code, 2 runs (36 to 45 atoms): 514 to 654 s each on 16 vCPUs (AMD EPYC).", "PBE0-D3(BJ) relaxations and vibrations, in the DFT code, 2 runs (3 to 12 atoms): 7 to 21 s each on 4 vCPUs (AMD EPYC).", "single points in four functionals, with PBE0's charges and bond orders, in the DFT code, 2 runs (3 to 12 atoms): 13 to 40 s each on 4 vCPUs (AMD EPYC).", "search for the saddle point, with the learned potential OrbMol-v2 (48 atoms): 2,328 s on 4 vCPUs (AMD EPYC).", "PBE0-D3(BJ) saddle search and vibrations, in the DFT code (48 atoms): 793 s on 32 vCPUs (AMD EPYC).", "single points in four functionals, with PBE0's charges and bond orders, in the DFT code (48 atoms): 449 s on 32 vCPUs (AMD EPYC)."]}